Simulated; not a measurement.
{"formula": "CsPb2PuO6", "space_group": "R3", "property": "magnetic ground state among collinear orders", "method": {"name": "r²SCAN", "program": "dft", "known_error": "On compounds of Ce, Yb and the actinides in our tests, it told rightly whether a magnet has a net moment or is an antiferromagnet in 29 of 41, and gave moments to 30 of 43 that have no magnetic order."}, "notes": ["The moments are spins alone, and a site's is that within a sphere whose radius is about 0.4 of its atom's shortest bond.", "A label such as O1 counts that element's sites, in the structure's order.", "The values with spin–orbit coupling rest on a further run, with no atom moved and the spins started along c. All the others leave it out. A small change in an actinide's spin doesn't show that the coupling matters little.", "A partly filled 5f shell has several states in r²SCAN, and a calculation can end in one that is up to 0.1 eV per atom above the lowest, with another gap and another ranking of the magnetic orders.", "The moments on plutonium are the spins alone, without the orbital moment, which opposes the spin and is usually as large or larger. The real moments on plutonium, and their order, may be quite different, or they may vanish.", "r²SCAN puts the filled 5f levels of plutonium too high and the empty ones too low, so the real gap may be much wider than r²SCAN's, as it was by 1.5 to 2 eV in our tests of three dioxides.", "With spin–orbit coupling a gap in r²SCAN is usually too narrow, so it needn't be nearer the real one than the gap without.", "The nearest spins form triangles, whose three spins can't all be opposed. So a non-collinear order, which this search leaves out, may be lower."], "caution": "Some of these results are doubtful; see the notes after them.", "structure": {"cell": {"a": 6.121, "c": 18.559}, "sites": [["Cs", "3a", 0, 0, 0], ["Pb", "3a", 0, 0, 0.2178], ["Pb", "3a", 0, 0, 0.7663], ["Pu", "3a", 0, 0, 0.5577], ["O", "9b", 0.0211, 0.4576, 0.1653], ["O", "9b", 0.145, 0.7845, 0.287]], "relaxed_in": "r²SCAN", "starting_structure": "a calculated one from the Alexandria database"}, "values": {"magnetic_order": "antiferromagnetic", "kind_of_order_is_decided_in_this_method": false, "net_moment_μB_per_formula_unit": 0.0, "site_moments_μB": {"Pu": [1.2, -1.2], "O1": [0.06, -0.06], "O2": [0.07, -0.07]}, "with_spin_orbit": {"sizes_of_spin_moments_μB": {"Pu": 1.1}}, "without_it_on_the_same_k_points": {"sizes_of_spin_moments_μB": {"Pu": 1.2}}, "list_of_orders": [{"order": "the ground state's order (spins opposed in 2/3 of the Pu–Pu pairs at 6.12 Å and 1/3 at 7.12 Å)", "energy_meV_per_magnetic_atom": -0.3}, {"order": "spins opposed in 2/3 of the Pu–Pu pairs at 6.12 Å and 2/3 at 7.12 Å", "energy_meV_per_magnetic_atom": -0.1}, {"order": "parallel spins", "energy_meV_per_magnetic_atom": 0}, {"order": "spins opposed in none of the Pu–Pu pairs at 6.12 Å and all at 7.12 Å", "energy_meV_per_magnetic_atom": 0.7}]}, "ground_state": {"method": "r²SCAN", "program": "dft", "energy_above_hull_meV_per_atom": 107}, "notes_on_the_results": {"notes": ["By their coarse meshes of k-points, the list's energies can be several meV off.", "The magnetic order is undecided, since the lowest states are too close to rank with confidence. One of them has a net moment of 1.0 μB per formula unit, and the values are for another. Spins are opposed in 2/3 of the Pu–Pu pairs at 6.12 Å and in 1/3 at 7.12 Å. The spins form alternating (101) layers, 5.1 Å apart. With its spins parallel, the net moment is 1.00 μB per formula unit, which counts the spin outside the spheres too.", "This is the lowest state found from five collinear starts. The list's distances and energies, per Pu, are from rougher runs with fewer k-points, on the structure relaxed from parallel spins. With the full k-points, and relaxed only where that promised a gain, this state lies 0.3 meV per Pu below parallel spins. Relaxing this order promised next to no gain, so its structure is the one to which the parallel start relaxed. The list leaves out the state without moments, which lies at +695."]}}